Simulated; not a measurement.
{"material": "MoTeS on GaS", "family": "stacked monolayers of unlike semiconductors", "design": {"first": "GaS", "second": "MoTeS"}, "what": "The band offsets of one monolayer on another. The barrier for an electron is the second sheet's conduction edge less the first's, and for a hole the first's valence edge less the second's. Where a sheet's two faces are of different elements, the one named last faces the other sheet. A polar sheet's free structure may be given either way up. No sheet's stability was tested. Structures are Cartesian, in Å.", "method": "Each free sheet is relaxed in r²SCAN+rVV10 within its structure type, after a rough relaxation in PBEsol. Its band edges against the vacuum are HSE06's, with r²SCAN's shift by spin–orbit coupling. A slightly strained common cell, relaxed in r²SCAN+rVV10, adds the dipole that joining makes. It stands for a twisted or incommensurate stack, on which the spacing and binding depend. The sheets' mixing of states and screening of each other are left out, as are excitons, and an alloy is one ordered cell. All is in VASP, without spin polarisation.", "check_against_measurements": {"summary": "No barrier for electrons was scored against a measurement in this family. Five between dichalcogenides of Mo, W or Pt were missed by 0.07 eV on average (Baranowski 2017, Li 2021, Catanzaro 2023, Zhao 2024, Zhang 2025). The one that was found for another sheet, from MoS₂ into BN, is converted from two measurements for holes that disagree (Xing 2020, Huberich 2026), and the calculation is 1.3 eV under their mean. The barrier for holes failed its check, mostly through doubtful measurements that it missed by up to 2.8 eV, as from WSe₂ into SnS₂ (Zribi 2019). It was 0.4 to 0.5 eV too small into BN from three dichalcogenides (Ulstrup 2019, Sushko 2020, Magorrian 2022), and 0.4 too large from MoSe₂ into PbI₂ (Xiao 2020). From WS₂ into GaS it is 0.97 eV, against 0.58 for stoichiometric GaS and 0.92 for a sulphur-poor film (Lu 2021). The least change below is a guess from those misses. No binding energy was checked.", "properties": {"barrier for electrons": {"bar": "unchecked", "least_change_taken_as_resolved": "0.6 eV"}}, "failed": {"barrier for holes": "an error in a change of 1.12 eV, against a bar of 0.35 and 1.07 for predicting no change, mostly through three doubtful measurements among nine"}}, "first": {"name": "GaS", "formula": "GaS", "structure_type": "like GaSe, with pairs of bonded cations", "edges_against_the_facing_vacuum_eV": {"r2SCAN": {"valence": -6.477, "conduction": -3.628}, "HSE06": {"valence": -6.811, "conduction": -3.51}, "HSE06_with_spin_orbit_shift": {"valence": -6.807, "conduction": -3.509}}, "edges_in_this_cell's_zone": ["0.34 Å⁻¹ from Γ", "M"], "gap_eV": 3.297, "least_direct_gap_eV": 3.82, "vacuum_rise_from_far_to_facing_side_eV": 0.0, "before_relaxing": {"symbols": ["S", "Ga", "Ga", "S"], "cell": [[3.4958, 0.0, 0.0], [-1.7479, 3.027452, 0.0], [0.0, 0.0, 18.517846]], "positions": [[0.0, 2.018301, 7.0], [0.0, 0.0, 8.038923], [0.0, 0.0, 10.478923], [0.0, 2.018301, 11.517846]]}, "relaxed": {"symbols": ["S", "Ga", "Ga", "S"], "cell": [[3.574396, 0.0, 0.0], [-1.787198, 3.095518, 0.0], [0.0, 0.0, 18.595889]], "positions": [[-0.0, 2.063679, 7.0], [-0.0, 0.0, 8.078039], [-0.0, 0.0, 10.51785], [-0.0, 2.063679, 11.595889]]}}, "second": {"name": "MoTeS", "formula": "MoTeS", "structure_type": "trigonal prisms, like MoS₂", "edges_against_the_facing_vacuum_eV": {"r2SCAN": {"valence": -6.036, "conduction": -4.918}, "HSE06": {"valence": -6.316, "conduction": -4.807}, "HSE06_with_spin_orbit_shift": {"valence": -6.302, "conduction": -4.812}}, "edges_in_this_cell's_zone": ["0.06 Å⁻¹ from Γ", "K"], "gap_eV": 1.49, "least_direct_gap_eV": 1.747, "vacuum_rise_from_far_to_facing_side_eV": 1.564, "before_relaxing": {"symbols": ["S", "Mo", "Te"], "cell": [[3.1571, 0.0, 0.0], [-1.57855, 2.734129, 0.0], [0.0, 0.0, 17.622371]], "positions": [[-0.0, 1.822753, 7.0], [0.0, 0.0, 8.576602], [-0.0, 1.822753, 10.622371]]}, "relaxed": {"symbols": ["S", "Mo", "Te"], "cell": [[3.353592, 0.0, 0.0], [-1.676796, 2.904296, 0.0], [0.0, 0.0, 17.358721]], "positions": [[-0.0, 1.936197, 7.0], [-0.0, 0.0, 8.468787], [-0.0, 1.936197, 10.358721]]}}, "alignment": "type I, with both carriers lowest in MoTeS", "barriers_from_first_into_second_eV": {"electron": -1.207, "hole": -0.601}, "stack": {"principal_strains": [[-0.0117, -0.0117], [0.0121, 0.0121]], "spacing_A": 3.421, "rigid_binding_meV_per_A2": 15.11, "rise_of_second_sheet_by_the_dipole_eV": 0.096, "before_relaxing": {"symbols": ["S", "Ga", "Ga", "S", "S", "Ga", "Ga", "S", "S", "Ga", "Ga", "S", "S", "Ga", "Ga", "S", "S", "Ga", "Ga", "S", "S", "Ga", "Ga", "S", "S", "Ga", "Ga", "S", "S", "Ga", "Ga", "S", "S", "Ga", "Ga", "S", "S", "Ga", "Ga", "S", "S", "Ga", "Ga", "S", "S", "Ga", "Ga", "S", "S", "Mo", "Te", "S", "Mo", "Te", "S", "Mo", "Te", "S", "Mo", "Te", "S", "Mo", "Te", "S", "Mo", "Te", "S", "Mo", "Te", "S", "Mo", "Te", "S", "Mo", "Te", "S", "Mo", "Te", "S", "Mo", "Te", "S", "Mo", "Te", "S", "Mo", "Te"], "cell": [[12.237672, 0.0, 0.0], [-6.118836, 10.598135, 0.0], [0.0, 0.0, 25.35661]], "positions": [[-1.019805, 8.831779, 7.0], [-3.059418, 8.831779, 8.078039], [-3.059418, 8.831779, 10.51785], [-1.019805, 8.831779, 11.595889], [-1.019806, 5.299067, 7.0], [-3.059418, 5.299067, 8.078039], [-3.059418, 5.299067, 10.51785], [-1.019806, 5.299067, 11.595889], [2.039613, 7.065423, 7.0], [0.0, 7.065423, 8.078039], [0.0, 7.065423, 10.51785], [2.039613, 7.065423, 11.595889], [5.099031, 8.831779, 7.0], [3.059418, 8.831779, 8.078039], [3.059418, 8.831779, 10.51785], [5.099031, 8.831779, 11.595889], [2.039612, 3.532712, 7.0], [0.0, 3.532712, 8.078039], [0.0, 3.532712, 10.51785], [2.039612, 3.532712, 11.595889], [5.099031, 5.299067, 7.0], [3.059418, 5.299067, 8.078039], [3.059418, 5.299067, 10.51785], [5.099031, 5.299067, 11.595889], [-4.079224, 7.065423, 7.0], [6.118836, 7.065423, 8.078039], [6.118836, 7.065423, 10.51785], [-4.079224, 7.065423, 11.595889], [2.039612, 0.0, 7.0], [0.0, 0.0, 8.078039], [0.0, 0.0, 10.51785], [2.039612, 0.0, 11.595889], [5.09903, 1.766356, 7.0], [3.059418, 1.766356, 8.078039], [3.059418, 1.766356, 10.51785], [5.09903, 1.766356, 11.595889], [8.158449, 3.532712, 7.0], [6.118836, 3.532712, 8.078039], [6.118836, 3.532712, 10.51785], [8.158449, 3.532712, 11.595889], [8.158449, 0.0, 7.0], [6.118836, 0.0, 8.078039], [6.118836, 0.0, 10.51785], [8.158449, 0.0, 11.595889], [-1.019806, 1.766356, 7.0], [9.178254, 1.766356, 8.078039], [9.178254, 1.766356, 10.51785], [-1.019806, 1.766356, 11.595889], [8.782235, 1.256988, 14.997889], [10.194274, 2.615723, 16.466676], [8.782235, 1.256988, 18.35661], [6.428836, 3.702712, 14.997889], [7.840875, 5.061447, 16.466676], [6.428836, 3.702712, 18.35661], [5.487477, 0.441747, 14.997889], [6.899516, 1.800482, 16.466676], [5.487477, 0.441747, 18.35661], [4.075438, 6.148435, 14.997889], [5.487477, 7.50717, 16.466676], [4.075438, 6.148435, 18.35661], [3.134079, 2.887471, 14.997889], [4.546117, 4.246206, 16.466676], [3.134079, 2.887471, 18.35661], [-3.926117, 10.224641, 14.997889], [3.604758, 0.985241, 16.466676], [-3.926117, 10.224641, 18.35661], [1.72204, 8.594159, 14.997889], [3.134078, 9.952893, 16.466676], [1.72204, 8.594159, 18.35661], [0.78068, 5.333194, 14.997889], [2.192719, 6.691929, 16.466676], [0.78068, 5.333194, 18.35661], [-0.160679, 2.07223, 14.997889], [1.251359, 3.430964, 16.466676], [-0.160679, 2.07223, 18.35661], [5.016797, 9.4094, 14.997889], [0.31, 0.17, 16.466676], [5.016797, 9.4094, 18.35661], [-1.572718, 7.778917, 14.997889], [-0.16068, 9.137652, 16.466676], [-1.572718, 7.778917, 18.35661], [9.723594, 4.517953, 14.997889], [-1.102039, 5.876688, 16.466676], [9.723594, 4.517953, 18.35661], [7.370196, 6.963676, 14.997889], [-3.455437, 8.322411, 16.466676], [7.370196, 6.963676, 18.35661]]}, "relaxed": {"symbols": ["S", "Ga", "Ga", "S", "S", "Ga", "Ga", "S", "S", "Ga", "Ga", "S", "S", "Ga", "Ga", "S", "S", "Ga", "Ga", "S", "S", "Ga", "Ga", "S", "S", "Ga", "Ga", "S", "S", "Ga", "Ga", "S", "S", "Ga", "Ga", "S", "S", "Ga", "Ga", "S", "S", "Ga", "Ga", "S", "S", "Ga", "Ga", "S", "S", "Mo", "Te", "S", "Mo", "Te", "S", "Mo", "Te", "S", "Mo", "Te", "S", "Mo", "Te", "S", "Mo", "Te", "S", "Mo", "Te", "S", "Mo", "Te", "S", "Mo", "Te", "S", "Mo", "Te", "S", "Mo", "Te", "S", "Mo", "Te", "S", "Mo", "Te"], "cell": [[12.237672, 0.0, 0.0], [-6.118836, 10.598135, 0.0], [0.0, 0.0, 25.370749]], "positions": [[-1.019365, 8.832004, 7.000867], [-3.059156, 8.832116, 8.095828], [-3.05772, 8.831593, 10.524709], [-1.018168, 8.835446, 11.62051], [-1.019887, 5.299245, 7.001062], [9.178156, 5.29879, 8.094554], [9.179293, 5.298071, 10.527488], [-1.019873, 5.300023, 11.623732], [2.039684, 7.06509, 7.001153], [4.8e-05, 7.065656, 8.096216], [0.0005, 7.065051, 10.527733], [2.040547, 7.0637, 11.62369], [5.099055, 8.831647, 7.00105], [3.059306, 8.831945, 8.096066], [3.057483, 8.830949, 10.526221], [5.10042, 8.827462, 11.613019], [2.039439, 3.533003, 7.001046], [-0.000407, 3.532663, 8.09611], [-0.000249, 3.533856, 10.526744], [2.036114, 3.533607, 11.621405], [5.098688, 5.29883, 7.000378], [3.05977, 5.298914, 8.094576], [3.059329, 5.299362, 10.528314], [5.101686, 5.297059, 11.621776], [8.158841, 7.065188, 7.000662], [6.119256, 7.064895, 8.095907], [6.119214, 7.063777, 10.52484], [8.162848, 7.066716, 11.615814], [2.039375, 0.00019, 7.000883], [-0.000255, 6.9e-05, 8.094098], [-0.000885, 0.000333, 10.525318], [2.038322, 0.002773, 11.61121], [5.099146, 1.766234, 7.000051], [3.059811, 1.76676, 8.095999], [3.060095, 1.768594, 10.525319], [5.09819, 1.76899, 11.62224], [8.15857, 3.532947, 7.0], [6.119147, 3.532592, 8.09632], [6.119348, 3.532799, 10.526452], [8.158644, 3.531966, 11.623679], [8.158227, -0.00022, 7.000307], [6.118986, 0.000607, 8.094608], [6.118856, 0.000499, 10.52753], [8.157696, -0.002089, 11.622122], [-1.019861, 1.766234, 7.000634], [9.177692, 1.766409, 8.096195], [9.176875, 1.766186, 10.526007], [-1.024532, 1.764378, 11.617371], [8.784759, 1.259715, 15.037837], [10.194785, 2.61602, 16.495064], [8.78211, 1.257086, 18.369057], [6.428113, 3.702587, 15.035068], [7.840316, 5.060439, 16.494726], [6.428863, 3.702536, 18.368557], [5.488913, 0.437956, 15.037853], [6.899669, 1.80058, 16.493702], [5.487652, 0.441915, 18.369002], [4.071134, 6.151167, 15.039219], [5.486068, 7.507613, 16.497247], [4.07546, 6.148419, 18.369243], [3.137599, 2.885613, 15.039024], [4.546793, 4.246646, 16.494551], [3.134256, 2.887686, 18.369331], [-3.925245, 10.221851, 15.049438], [3.606188, 0.985013, 16.496187], [-3.92601, 10.224578, 18.370749], [1.720918, 8.59515, 15.038807], [3.132647, 9.954484, 16.496274], [1.721822, 8.594239, 18.369202], [0.781521, 5.333789, 15.036475], [2.191884, 6.69262, 16.495839], [0.780557, 5.332969, 18.369031], [-0.155973, 2.074782, 15.042246], [1.253231, 3.431618, 16.495892], [-0.160754, 2.072277, 18.369965], [5.015697, 9.413743, 15.047852], [0.310486, 0.170986, 16.498177], [5.016676, 9.409522, 18.370491], [-1.573833, 7.773877, 15.04011], [-0.161409, 9.137, 16.495569], [-1.57283, 7.778743, 18.369426], [-2.514644, 4.517986, 15.036363], [-1.102089, 5.875168, 16.495426], [-2.514072, 4.517494, 18.368935], [7.364865, 6.963715, 15.043918], [-3.45586, 8.320565, 16.497371], [7.370251, 6.96349, 18.370231]]}}, "run_times": ["r²SCAN+rVV10 relaxation of a free sheet in VASP, on 9×9 k-points (4 atoms): 364 s on 16 vCPUs (AMD EPYC).", "r²SCAN and HSE06 bands of a free sheet in VASP, on 18×18 k-points, 2 runs (3 to 4 atoms): 262 to 616 s each on 16 vCPUs (AMD EPYC, Intel Xeon).", "r²SCAN bands of a free sheet with spin–orbit coupling in VASP, on 36×36 k-points, 2 runs (3 to 4 atoms): 470 to 1,015 s each on 16 vCPUs (AMD EPYC, Intel Xeon).", "r²SCAN+rVV10 relaxation of a free sheet in VASP, on 10×10 k-points (3 atoms): 472 s on 16 vCPUs (Intel Xeon).", "r²SCAN+rVV10 search for the stack's spacing in VASP, on 2×2 k-points (87 atoms): 1,475 s on 60 vCPUs (Intel Xeon).", "r²SCAN+rVV10 relaxation of the stack in VASP, on 2×2 k-points (87 atoms): 3,461 s on 60 vCPUs (AMD EPYC).", "r²SCAN+rVV10 energy and dipole of the stack in VASP, on 2×2 k-points (87 atoms): 680 s on 60 vCPUs (Intel Xeon).", "r²SCAN+rVV10 energy and dipole of the stack's lower sheet in VASP, on 2×2 k-points (48 atoms): 493 s on 60 vCPUs (Intel Xeon).", "r²SCAN+rVV10 energy and dipole of the stack's upper sheet in VASP, on 2×2 k-points (39 atoms): 677 s on 60 vCPUs (AMD EPYC)."]}